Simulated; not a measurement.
{"formula": "Ta2V3Si", "space_group": "P6_3/mmc", "property": "phonon spectrum", "method": {"name": "harmonic phonons by finite displacements in r²SCAN", "program": "The DFT code for the forces and phonopy 4.13 for the interpolation, with our own scripts for the force constants and sums", "known_error": "In our tests on crystals that r²SCAN makes metals without moments, the entropy at 298 K was typically 2% from the measured one and at worst 13% too low (13 crystals), the highest optical frequency at Γ, without any longitudinal shift, typically 4% and at worst 14% (14), and the zone's boundary wasn't tested."}, "notes": ["The force constants are from frozen waves at 8 distinct wavevectors, on a superlattice that is at least 16 Å across.", "The electrons are smeared by 0.15 eV, which weakens any anomaly that comes from the Fermi surface.", "The sums over the modes are given whether or not the crystal survives to each temperature, and leave out anharmonicity, thermal expansion and the electrons' part.", "The k-points can move a metal's low modes far: in our tests a denser mesh raised one by half in one metal, and made a large imaginary one real in another.", "An instability that the Fermi surface causes between the calculated wavevectors could be missed, as could a weak one to a uniform strain.", "The Debye temperature is that of a Debye spectrum with the same mean frequency, and can lie far from the usual one, which rests on the sound waves.", "The dispersion's lines are in the reciprocal axes of the conventional cell, and run from Γ up to the wave that doubles the primitive cell. A point with * is interpolated, which is least sure for the lowest branches, and can make a real mode imaginary.", "The values leave out spin–orbit coupling."], "values": {"has_imaginary_modes": false, "highest_frequency_cm-1": 439, "optical_frequencies_at_gamma_cm-1": [88, 88, 127, 127, 134, 137, 146, 146, 146, 175, 175, 175, 175, 188, 201, 210, 210, 212, 244, 244, 247, 247, 248, 248, 268, 299, 299, 320, 347, 347, 368, 428, 439], "frequencies_at_zone_boundary_cm-1": {"A": [56, 56, 56, 56, 103, 103, 139, 139, 139, 139, 141, 141, 172, 172, 172, 172, 199, 199, 219, 219, 219, 219, 221, 221, 261, 261, 261, 261, 317, 317, 317, 317, 347, 347, 433, 433], "M": [77, 90, 102, 103, 104, 113, 122, 123, 124, 130, 134, 137, 165, 174, 174, 177, 181, 186, 198, 203, 207, 208, 212, 212, 257, 258, 260, 270, 284, 293, 332, 335, 342, 348, 426, 432], "L": [79, 79, 102, 102, 112, 112, 120, 120, 126, 126, 135, 135, 170, 170, 180, 180, 182, 182, 206, 206, 216, 216, 218, 218, 235, 235, 249, 249, 308, 308, 317, 317, 344, 344, 430, 430]}, "dispersion_cm-1": {"(ζ, 0, 0)": {"ζ = 0": [0, 0, 0, 88, 88, 127, 127, 134, 137, 146, 146, 146, 175, 175, 175, 175, 188, 201, 210, 210, 212, 244, 244, 247, 247, 248, 248, 268, 299, 299, 320, 347, 347, 368, 428, 439], "ζ = 1/4*": [45, 58, 87, 95, 96, 111, 118, 135, 135, 141, 142, 143, 166, 181, 182, 183, 184, 190, 205, 210, 210, 221, 223, 223, 240, 253, 264, 274, 293, 295, 321, 346, 346, 348, 427, 434], "ζ = 1/2": [77, 90, 102, 103, 104, 113, 122, 123, 124, 130, 134, 137, 165, 174, 174, 177, 181, 186, 198, 203, 207, 208, 212, 212, 257, 258, 260, 270, 284, 293, 332, 335, 342, 348, 426, 432]}, "(ζ, ζ, 0)": {"ζ = 0": [0, 0, 0, 88, 88, 127, 127, 134, 137, 146, 146, 146, 175, 175, 175, 175, 188, 201, 210, 210, 212, 244, 244, 247, 247, 248, 248, 268, 299, 299, 320, 347, 347, 368, 428, 439], "ζ = 1/3": [82, 82, 105, 112, 112, 115, 115, 121, 123, 127, 130, 130, 159, 168, 168, 178, 178, 179, 194, 194, 200, 206, 206, 221, 267, 267, 272, 272, 281, 282, 315, 315, 344, 344, 423, 433], "ζ = 1/2": [77, 90, 102, 103, 104, 113, 122, 123, 124, 130, 134, 137, 165, 174, 174, 177, 181, 186, 198, 203, 207, 208, 212, 212, 257, 258, 260, 270, 284, 293, 332, 335, 342, 348, 426, 432]}, "(0, 0, ζ)": {"ζ = 0": [0, 0, 0, 88, 88, 127, 127, 134, 137, 146, 146, 146, 175, 175, 175, 175, 188, 201, 210, 210, 212, 244, 244, 247, 247, 248, 248, 268, 299, 299, 320, 347, 347, 368, 428, 439], "ζ = 1/4*": [29, 29, 59, 78, 78, 126, 131, 131, 140, 144, 144, 144, 173, 173, 174, 174, 191, 205, 208, 212, 212, 231, 231, 250, 253, 253, 259, 259, 303, 303, 331, 338, 338, 362, 430, 437], "ζ = 1/2": [56, 56, 56, 56, 103, 103, 139, 139, 139, 139, 141, 141, 172, 172, 172, 172, 199, 199, 219, 219, 219, 219, 221, 221, 261, 261, 261, 261, 317, 317, 317, 317, 347, 347, 433, 433]}}, "density_of_states": {"bin_width_cm-1": 25, "percent_of_modes": [0, 1, 3, 6, 10, 13, 5, 14, 12, 6, 7, 4, 5, 8, 0, 0, 0, 5]}, "mean_frequency_cm-1": 208, "mean_frequency_by_element_cm-1": {"Ta": 122, "V": 235, "Si": 297}, "debye_temperature_of_the_mean_frequency_K": 399, "widest_gap_cm-1": 55, "branch_groups": [{"branches": 12, "range_cm-1": [0, 146], "kinetic_energy_percent": {"Ta": 88, "V": 11}}, {"branches": 22, "range_cm-1": [159, 368], "kinetic_energy_percent": {"V": 74, "Si": 20}}, {"branches": 2, "range_cm-1": [423, 439], "kinetic_energy_percent": {"Si": 77, "V": 23}}], "zero_point_energy_meV_per_atom": 38.7, "vibrational_free_energy_meV_per_atom": {"50 K": 38, "100 K": 36, "200 K": 21, "298 K": -4, "600 K": -123, "1000 K": -339}, "vibrational_entropy_J_per_K_mol_atoms": {"50 K": 2.1, "100 K": 8.2, "200 K": 20.1, "298 K": 28.8, "600 K": 45.3, "1000 K": 57.9}, "isochoric_heat_capacity_J_per_K_mol_atoms": {"50 K": 5.0, "100 K": 13.2, "200 K": 20.4, "298 K": 22.7, "600 K": 24.3, "1000 K": 24.7}, "isochoric_specific_heat_at_298_K_J_per_g_K": 0.251, "mean_on_site_force_constant_N_per_m": {"Ta": 172, "V": 182, "Si": 161}, "rms_displacement_along_one_axis_at_298_K_Å": {"Ta": 0.063, "V": 0.068, "Si": 0.072}, "rms_displacement_along_one_axis_at_0_K_Å": {"Ta": 0.029, "V": 0.04, "Si": 0.048}, "rms_displacement_by_axis_at_298_K_Å": {"Ta": {"c": 0.058, "perpendicular to c": 0.065}, "V": {"c": 0.058, "perpendicular to c": 0.072}, "Si": {"c": 0.061, "perpendicular to c": 0.077}}}, "structure": {"cell": {"a": 4.915, "c": 8.349}, "sites": [["Ta", "4f", "1/3", "2/3", 0.0616], ["V", "6h", 0.8292, 0.6584, 0.25], ["Si", "2a", 0, 0, 0]], "relaxed_in": "r²SCAN", "starting_structure": "a calculated one from the Materials Project"}, "ground_state": {"method": "r²SCAN", "program": "dft", "energy_above_hull_meV_per_atom": 36, "magnetic_order": "none"}, "notes_on_the_results": {"notes": ["The zone's boundary is listed only where a wave doubles the cell. The softest mode there has 75% of its kinetic energy on Ta and 20% on V, and moves the atoms mostly perpendicular to c. Ta moves furthest."]}, "run_times": {"this_property": ["r²SCAN single point (12 atoms, 648 k-points): 28 s on 4 vCPUs (AMD EPYC).", "r²SCAN single point, 39 runs: from 33 s (12 atoms, 648 k-points) to 7.1 min (72 atoms, 108 k-points) on 16 vCPUs (AMD EPYC), summing to 2.0 h.", "phonopy, phonon spectrum and thermal properties from given force constants (12 atoms): 1 s on 4 vCPUs (AMD EPYC).", "phonopy, phonon density of states from given force constants (12 atoms): 1 s on 4 vCPUs (AMD EPYC).", "phonopy, phonon dispersion from given force constants (12 atoms): 2 s on 4 vCPUs (AMD EPYC).", "Together these used 32 vCPU-hours."]}}